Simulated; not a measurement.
{"formula": "CaLa2Pt9", "space_group": "R-3m", "property": "Bader charges", "method": {"name": "r²SCAN, with Bader's analysis of the density", "program": "our DFT code", "known_error": "In our tests on over 100 crystals, our DFT code's and VASP's mean charges of an element differed by 0.01 e in the median, and by about 0.3 e at most, in perchlorates, where our DFT code's match a calculation with all the electrons."}, "notes": ["Sites are numbered by element in the order of the structure's list, and are given only where an element's atoms differ by 0.05 e or more.", "A Bader charge is not an oxidation state: in a salt it's usually smaller, and in an alloy it also counts how the atoms share the space.", "Our own script averages the atoms' charges, and gives any maximum of the density on a bond between two like atoms of a non-metal or metalloid to those atoms.", "Electrons between the atoms, as in an electride, count as an atom's unless the density has a maximum there.", "The values leave out spin–orbit coupling."], "values": {"mean_charges_e": {"Ca": 1.48, "La": 1.62, "Pt": -0.52}, "charges_of_unlike_sites_e": {"Pt1": -0.65, "Pt2": -0.4, "Pt3": -0.55}, "mean_basin_volumes_Å3": {"Ca": 13.5, "La": 19.4, "Pt": 19.7}}, "structure": {"cell": {"a": 5.444, "c": 26.817}, "sites": [["Ca", "3a", 0, 0, 0], ["La", "6c", 0, 0, 0.1379], ["Pt", "3b", 0, 0, 0.5], ["Pt", "6c", 0, 0, 0.3324], ["Pt", "18h", 0.1651, 0.8349, 0.25]], "relaxed_in": "r²SCAN", "starting_structure": "a calculated one from the Alexandria database"}, "ground_state": {"method": "r²SCAN", "program": "our DFT code", "energy_above_hull_meV_per_atom": 55, "magnetic_order": "none"}, "run_times": {"this_property": ["Our DFT code, r²SCAN single point with Bader charges (12 atoms, 500 k-points): 37 s on 4 vCPUs (Intel Xeon)."]}}